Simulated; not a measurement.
{"formula": "CuCoBr4", "space_group": "I-4", "property": "magnetic ground state among collinear orders", "method": {"name": "r²SCAN+U+rVV10 (U = 2.3 eV on Co)", "program": "dft", "known_error": "On oxides and halides with a U in our tests, it told rightly whether a magnet has a net moment or is an antiferromagnet in 158 of 184, missed measured ordered moments by 0.3 μB on average, and gave an order to 10 of 11 that really have none. Its competing phases and elements may have used any of our builds. Put on one zero, their energies agreed within 0.13 meV per atom in nine of ten, but about one magnetic run in fifty ended in another state."}, "notes": ["The moments are spins alone, and a site's is that within a sphere whose radius is about 0.4 of its atom's shortest bond.", "r²SCAN binds monovalent Cu in halides too weakly against divalent Cu and the metal, by 0.3 to 0.5 eV for each Cu atom in our tests against measurement. So it makes the real CuCl, CuBr and CuI unstable, and halides with less Cu too stable."], "caution": "Some of these results are doubtful; see the notes after them.", "values": {"magnetic_order": "ferrimagnetic", "kind_of_order_is_decided_in_this_method": true, "net_moment_μB_per_formula_unit": 2.0, "magnetisation_T": 0.14, "site_moments_μB": {"Cu": -0.49, "Co": 2.58, "Br": -0.04}, "list_of_orders": [{"order": "parallel spins on Co with Cu opposed", "energy_meV_per_magnetic_atom": 0}, {"order": "spins opposed in all of the Co–Co pairs at 6.11 Å and none at 6.47 Å", "energy_meV_per_magnetic_atom": 2.6}, {"order": "spins opposed in half of the Co–Co pairs at 6.11 Å and all at 6.47 Å", "energy_meV_per_magnetic_atom": 3.4}, {"order": "spins opposed in half of the Co–Co pairs at 6.11 Å and half at 6.47 Å", "energy_meV_per_magnetic_atom": 3.8}]}, "structure": {"cell": {"a": 6.474, "c": 8.106}, "sites": [["Cu", "2a", 0, 0, 0], ["Co", "2c", 0, 0.5, 0.25], ["Br", "8g", 0.2243, 0.2587, 0.1086]], "relaxed_in": "r²SCAN+U+rVV10 (U = 2.3 eV on Co)", "starting_structure": "a calculated one from the Open Quantum Materials Database"}, "ground_state": {"method": "r²SCAN+U+rVV10", "program": "dft", "energy_above_hull_meV_per_atom": 77}, "notes_on_the_results": {"notes": ["By their coarse meshes of k-points, the list's energies can be several meV off.", "The crystal's relaxation moved far from the starting structure.", "This is the lowest state found from 16 collinear starts. The list's distances and energies, per Co, are from rougher runs with fewer k-points, on the structure relaxed from parallel spins. With the full k-points, and relaxed only where that promised a gain, the best other state whose large spins aren't parallel lies 2.6 meV per Co higher. The list leaves out further states, from +4.3 up.", "The electrons with a U may settle in several states, and this is the lowest that a search found in this cell.", "The crystal has moments on Cu, which has no U, and in our tests on such compounds the gap in r²SCAN+U+rVV10 was typically a third of HSE06's."]}}